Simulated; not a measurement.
{"formula": "Sr2Ag5Zn4", "space_group": "Fmmm", "property": "electric field gradients and quadrupole couplings", "method": {"name": "r²SCAN", "program": "dft", "known_error": "In our tests on 74 crystals, 83 quadrupole couplings of various elements lay typically 10% from the measured ones, and within 25% four times in five, though small ones can be far off."}, "notes": ["The gradients are for atoms at rest. Vzz is the tensor's principal value of largest size. A coupling is the size of eQVzz/h, for the isotope's tabulated quadrupole moment Q (Stone, IAEA, INDC(NDS)-0833, 2021). A site's number counts its element's sites in the structure's order."], "caution": "Some of these results are doubtful; see the notes after them.", "structure": {"cell": {"a": 5.91, "b": 9.788, "c": 16.219}, "sites": [["Sr", "8i", 0, 0, 0.3628], ["Ag", "4a", 0, 0, 0], ["Ag", "8e", 0.25, 0.25, 0], ["Ag", "8f", 0.25, 0.25, 0.25], ["Zn", "16m", 0, 0.1535, 0.1299]], "relaxed_in": "r²SCAN", "starting_structure": "a calculated one from the Alexandria database"}, "values": {"sites": {"Sr": {"Vzz_1e21_V_per_m2": 4.0, "asymmetry": 0.34, "isotope": "87Sr", "quadrupole_coupling_size_MHz": 29.5, "highest_NQR_line_MHz": 4.87}, "Ag1": {"Vzz_1e21_V_per_m2": 6.34, "asymmetry": 0.18}, "Ag2": {"Vzz_1e21_V_per_m2": 6.93, "asymmetry": 0.9}, "Ag3": {"Vzz_1e21_V_per_m2": 12.2, "asymmetry": 0.04}, "Zn": {"Vzz_1e21_V_per_m2": -4.08, "asymmetry": 0.33, "Vzz_axis": "towards a neighbouring Ag", "isotope": "67Zn", "quadrupole_coupling_size_MHz": 12.0, "highest_NQR_line_MHz": 3.54}}}, "ground_state": {"method": "r²SCAN", "program": "dft", "energy_above_hull_meV_per_atom": 39, "magnetic_order": "none"}, "notes_on_the_results": {"notes": ["At Sr, Ag1, Ag2 and Ag3, a coarser mesh of k-points may change the gradient by up to a quarter, or by 0.04 × 10²¹ V/m² where it is small.", "Where the asymmetry is near 1, Vzz's sign and axis say little."]}, "run_times": {"this_property": ["r²SCAN single point with electric field gradients (11 atoms, 864 k-points): 23 s on 16 vCPUs (AMD EPYC).", "r²SCAN single point with electric field gradients (11 atoms, 384 k-points): 37 s on 4 vCPUs (AMD EPYC).", "Together these used 8.6 vCPU-minutes."]}}